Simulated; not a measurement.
{"formula": "MnTi3Te6", "space_group": "R-3", "property": "relaxed structure and formation energy", "method": {"name": "r²SCAN", "program": "dft", "known_error": "On magnetic metals in our tests, it missed measured formation enthalpies by 0.08 eV per atom and volumes by 2% on average. Its competing phases and elements may have used any of our builds. Put on one zero, their energies agreed within 0.13 meV per atom in nine of ten, but about one magnetic run in fifty ended in another state."}, "notes": ["A learned potential took the relaxation's first steps, and DFT finished it. No distortion of lower symmetry was looked for, except any that an order of spins or orbitals brings, so the crystal may be unstable against one.", "The values with spin–orbit coupling rest on a further run, with no atom moved and the spins started along c. All the others leave it out.", "The hull is built from a list of measured and predicted phases of these elements, in the same method. Most of those were relaxed by a learned potential and then loosely by DFT, which in a few left the potential's cell as it was.", "In our tests the cohesive energies of 22 transition metals missed by 0.4 eV per atom on average, and a compound carries its elements' errors in proportion.", "The states at the Fermi level are averaged over about 0.1 eV.", "A label such as Ti1 counts that element's sites, in the structure's order.", "Our list of phases has no other structure of this formula, so none was compared.", "r²SCAN can give a metal moments that are too large, or that the real one lacks, and can choose the wrong order."], "values": {"formation_energy_eV_per_atom": -0.79, "energy_above_hull_meV_per_atom": 12, "cohesive_energy_eV_per_atom": 3.88, "band_gap_eV": 0.0, "states_at_fermi_level_per_eV_per_atom": 0.49, "unenhanced_sommerfeld_coefficient_mJ_per_K2_per_mol_of_atoms": 1.15, "density_g_per_cm3": 6.09, "volume_Å3_per_atom": 26.31, "magnetic_order": "ferrimagnetic", "kind_of_order_is_decided_in_this_method": true, "net_moment_μB_per_formula_unit": 2.93, "formation_energy_with_spin_orbit_eV_per_atom": -0.783, "band_gap_with_spin_orbit_eV": 0.0, "states_at_fermi_level_with_spin_orbit_per_eV_per_atom": 0.48, "dimensions_of_bonding": 3, "is_polar": false, "nearest_neighbours_Å": {"Ti–Te": 2.79, "Mn–Te": 2.84}, "neighbours": {"Mn": "6 Te at 2.84 Å and 2 Ti at 3.29 Å [MnTe₆ octahedron]", "Ti1": "6 Te at 2.79 Å [TiTe₆ octahedron]", "Ti2": "6 Te (3 at 2.80 and 3 at 2.81 Å) and 1 Mn at 3.29 Å [TiTe₆ octahedron]", "Te": "3 Ti (1 at 2.79, 1 at 2.80 and 1 at 2.81 Å) and 1 Mn at 2.84 Å"}, "shortest_distances_of_other_pairs_Å": {"Ti–Ti": 3.9}, "lowest_mixture_of_other_formulas": [{"formula": "Ti5Te8", "space_group": "C2/m", "share_of_atoms": 0.65, "formation_energy_eV_per_atom": -0.856, "structure_is_from": "the Materials Project"}, {"formula": "MnTe", "space_group": "P4/nmm", "share_of_atoms": 0.2, "formation_energy_eV_per_atom": -0.607, "structure_is_from": "our own calculations"}, {"formula": "TiTe2", "space_group": "P-3m1", "share_of_atoms": 0.15, "formation_energy_eV_per_atom": -0.826, "structure_is_from": "the Materials Project"}], "energy_above_that_mixture_meV_per_atom": 12}, "structure": {"cell": {"a": 6.757, "c": 19.959}, "sites": [["Mn", "3a", 0, 0, 0], ["Ti", "3b", 0, 0, 0.5], ["Ti", "6c", 0, 0, 0.1646], ["Te", "18f", 0.0011, 0.3406, 0.9166]], "relaxed_in": "r²SCAN", "before_relaxation": {"source": "a guess, made by putting other elements into a known structure and scaling its cell", "space_group": "R-3", "cell": {"a": 6.625, "c": 19.302}, "sites": [["Mn", "3a", 0, 0, 0], ["Ti", "3b", 0, 0, 0.5], ["Ti", "6c", 0, 0, 0.1637], ["Te", "18f", 0.0018, 0.3422, 0.9207]]}}, "notes_on_the_results": {"notes": ["Through its 6 Te, Mn shares faces with 2 Ti, and corners with 12 Ti. Through its 6 Te, Ti1 shares edges with 6 Ti, and corners with 6 Mn. Through its 6 Te, Ti2 shares a face with 1 Mn, edges with 6 Ti, and corners with 3 Mn.", "The formation energy is relative to antiferromagnetic δ-Mn (lower in r²SCAN than its usual form), ω-Ti (lower in r²SCAN than its usual form) and trigonal Te.", "The MnTe in the mixture lies 49 meV per atom below its usual form, which is in space group P6_3/mmc (COD 1537607)."]}, "run_times": {"relaxation_and_ground_state": ["The learned potential PET-OMat, first guess at the structure, which DFT may not use (10 atoms): 7 s on 4 vCPUs (Intel Xeon).", "r²SCAN single point, 2 runs (10 atoms, spin-polarised): 11 s (81 k-points, light settings) and 13 s (50 k-points) on 4 vCPUs (AMD EPYC).", "r²SCAN single point, 13 runs (spin-polarised): from 5 s (10 atoms, 81 k-points, light settings) to 4.3 min (40 atoms, 128 k-points) on 16 vCPUs, summing to 12 min.", "r²SCAN relaxation (10 atoms, 196 k-points, spin-polarised, 6 steps): 1.7 min on 16 vCPUs (AMD EPYC).", "r²SCAN single point (20 atoms, 98 k-points, spin-polarised, light settings): 35 s on 16 vCPUs (AMD EPYC).", "r²SCAN relaxation, 2 runs (spin-polarised, 5 steps): 81 s (20 atoms, 90 k-points) and 3.1 min (40 atoms, 50 k-points) on 16 vCPUs (AMD EPYC).", "r²SCAN single point with band energies (10 atoms, 8×8×8 k-mesh, bands at 138 k-points, spin-polarised): 48 s on 16 vCPUs (AMD EPYC).", "r²SCAN single point with density of states (10 atoms, 81 k-points, 648-point k-mesh for the density of states, spin-polarised): 18 s on 16 vCPUs (AMD EPYC).", "r²SCAN+SOC single point with density of states (10 atoms, 81 k-points, 648-point k-mesh for the density of states): 41 s on 16 vCPUs (AMD EPYC).", "Together these used 5.4 vCPU-hours."]}}